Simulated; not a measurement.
{"formula": "CuAu2Br6", "space_group": "P2_1/c", "property": "electric field gradients and quadrupole couplings", "method": {"name": "r²SCAN+rVV10", "program": "dft", "known_error": "These runs use the DFT code's usual PAW data, as the ground state did."}, "notes": ["The gradients are for atoms at rest. Vzz is the tensor's principal value of largest size. A coupling is the size of eQVzz/h, for the isotope's tabulated quadrupole moment Q (Stone, IAEA, INDC(NDS)-0833, 2021). A site's number counts its element's sites in the structure's order.", "Spin–orbit coupling is left out, which can move the gradients at and beside Au. In our tests it moved some heavy elements' by next to nothing, and Bi's in Bi₂Se₃ by over half.", "The gradients are those of the magnetic state, whose order, uneven filling of the orbitals or slight distortion can give a site a gradient or an asymmetry that the structure's symmetry forbids. Where it makes a site's atoms differ, the largest is given. An NQR line leaves out the hyperfine field of that order, which would split it.", "The remaining notes are on the crystal's structure and ground state.", "r²SCAN binds monovalent Cu in halides too weakly against divalent Cu and the metal, by 0.3 to 0.5 eV for each Cu atom in our tests against measurement. So it makes the real CuCl, CuBr and CuI unstable, and halides with less Cu too stable.", "Without a U, r²SCAN+rVV10 can turn an insulating oxide or halide with moments into a metal.", "r²SCAN+rVV10 can give a metal moments that are too large, or that the real one lacks, and can choose the wrong order."], "caution": "Some of these results are doubtful; see the notes after them.", "structure": {"cell": {"a": 6.436, "b": 6.811, "c": 12.044, "beta": 113.55}, "sites": [["Cu", "2a", 0, 0, 0], ["Au", "4e", 0.3284, 0.1375, 0.8308], ["Br", "4e", 0.1028, 0.1926, 0.4351], ["Br", "4e", 0.2164, 0.677, 0.4091], ["Br", "4e", 0.4235, 0.0365, 0.2619]], "relaxed_in": "r²SCAN+rVV10", "starting_structure": "a calculated one from the Alexandria database"}, "values": {"sites": {"Cu": {"Vzz_1e21_V_per_m2": -9.18, "asymmetry": 0.03, "isotope": "63Cu", "quadrupole_coupling_size_MHz": 48.8, "highest_NQR_line_MHz": 24.4}, "Au": {"Vzz_1e21_V_per_m2": 7.3, "asymmetry": 0.2, "Vzz_axis": "at 86° to its shortest bond (to Br)", "isotope": "197Au", "quadrupole_coupling_size_MHz": 96.5, "highest_NQR_line_MHz": 48.6}, "Br1": {"Vzz_1e21_V_per_m2": -37.1, "asymmetry": 0.69, "isotope": "79Br", "quadrupole_coupling_size_MHz": 277, "highest_NQR_line_MHz": 149}, "Br2": {"Vzz_1e21_V_per_m2": -30.6, "asymmetry": 0.66, "isotope": "79Br", "quadrupole_coupling_size_MHz": 229, "highest_NQR_line_MHz": 122}, "Br3": {"Vzz_1e21_V_per_m2": 56.7, "asymmetry": 0.23, "isotope": "79Br", "quadrupole_coupling_size_MHz": 423, "highest_NQR_line_MHz": 214}}}, "ground_state": {"method": "r²SCAN+rVV10", "program": "dft", "energy_above_hull_meV_per_atom": 23, "magnetic_order": "antiferromagnetic", "kind_of_order_is_decided_in_this_method": false}, "notes_on_the_results": {"notes": ["By Löwdin's projections in the DFT code, Au's d orbitals hold 9.57 electrons, and dxy + dx²−y² − (dxz + dyz)/2 − dz² is −0.31, with z along the axis of Vzz. These counts move charge from anions to cations, so they compare only between sites with like neighbours, and to about 0.03 electron. A positive imbalance makes Vzz more positive, but uneven p orbitals, which aren't counted, often outweigh it.", "The gradient at Au is less sure than the known error says. Those of linear gold(I) were 11 to 38% too small, and those of square-planar gold(III) up to 1.9 mm/s off, most of all where the measured one is near zero.", "At Cu, Br1, Br2 and Br3, a coarser mesh of k-points may change the gradient by up to a quarter, or by 0.04 × 10²¹ V/m² where it is small.", "The remaining notes are on the crystal's structure and ground state.", "The magnetic order is undecided, since the lowest states are too close to rank with confidence."]}, "run_times": {"this_property": ["r²SCAN+rVV10 single point with electric field gradients (18 atoms, 432 k-points, spin-polarised): 3.9 min on 16 vCPUs (Intel Xeon).", "r²SCAN+rVV10 single point with electric field gradients on a coarser k-mesh as a check (18 atoms, 192 k-points, spin-polarised): 61 s on 16 vCPUs (Intel Xeon).", "r²SCAN+rVV10 single point (18 atoms, 192 k-points, spin-polarised): 5.1 min on 16 vCPUs (Intel Xeon).", "Together these used 2.7 vCPU-hours."]}}